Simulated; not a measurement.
{"formula": "Ba3Ti2VO8", "space_group": "P-3m1", "property": "orbital make-up of the electronic states", "method": {"name": "r²SCAN+U (U = 1.4 eV on Ti and 1 eV on V), with Löwdin's projections of the states", "program": "our DFT code", "known_error": "In our tests on eleven compounds of Cr to Ni, VASP's U, which acts on other orbitals than our DFT code's, gave the d states 1 to 9 points more of the valence edge, in one made the lowest empty state another band's, and moved the d states' centre up by up to 0.4 eV and the anion's p down by up to 0.6 in the five where those were compared, while another choice of orbitals often changes a share by 10 to 60% of itself."}, "notes": ["Our DFT code projects the states on free atoms' orbitals, made orthogonal by Löwdin's method, and our own script averages over energy, so counts and shares are approximate.", "A shell's centre is the mean energy of the middle 80% of its filled states, over all its element's atoms, and its marks are the means around their 10% and 90% points. Its count includes its share of the bonds, so a formally empty shell has one too.", "What a shell has below the lowest energy that is counted, as in the 2s bands of N, O and F, is left out, so its count can be short.", "Energies are from the valence-band top, and states are counted down to −12 eV, or −17 for Ba 5p. A shell may have gaps between its marks, so its centre is a mean and needn't be a level. Weight in a distant band can pull a mark far out, and the centre too.", "The U lowers the filled states of the shell that it acts on and raises the empty ones, so these figures depend on its size.", "The shares of the highest filled and the lowest empty state are means over any states that are degenerate with them. Those within 0.3 eV can differ, since a flatter band nearby can outweigh that state.", "The rest of the states lies in shells that aren't named, such as most elements' outer s, or in no orbital, as between the atoms. Most metals' empty p shells aren't projected on, so their neighbours' counts and shares take in part of that weight.", "The empty d shell of Ba is projected on for the shares, and not for the counts.", "The d shell of Ba is wide enough to take in part of the neighbours' states, so its weight in the filled states can be too high.", "These states are calculated without spin–orbit coupling, which would split Ba 5p.", "The remaining notes are on the crystal's structure and ground state.", "In our tests on oxides, the gap in r²SCAN with a U missed measured ones by 0.5 eV on average, and was about as often too wide as too narrow.", "r²SCAN+U can choose the wrong magnetic order, or give one to a crystal that really has none."], "caution": "The crystal's structure or ground state is in some doubt; see the notes after the results.", "structure": {"cell": {"a": 5.8, "c": 7.472}, "sites": [["Ba", "1a", 0, 0, 0], ["Ba", "2d", "1/3", "2/3", 0.3502], ["Ti", "2d", "1/3", "2/3", 0.7807], ["V", "1b", 0, 0, 0.5], ["O", "2d", "1/3", "2/3", 0.0187], ["O", "6i", 0.1666, 0.8334, 0.6811]], "relaxed_in": "r²SCAN+U (U = 1.4 eV on Ti and 1 eV on V)", "starting_structure": "a calculated one from the Alexandria database"}, "values": {"filled_shells": {"Ba 5p": {"electrons_per_atom": 5.9, "centre_eV": -13.11, "lower_mark_eV": -13.5, "upper_mark_eV": -12.2}, "Ti 3d": {"electrons_per_atom": 2.1, "centre_eV": -4.81, "lower_mark_eV": -5.5, "upper_mark_eV": -3.5}, "V 3d": {"electrons_per_atom": 3.4, "centre_eV": -1.14, "lower_mark_eV": -5.1, "upper_mark_eV": -0.1}, "O 2p": {"electrons_per_atom": 5.0, "centre_eV": -4.26, "lower_mark_eV": -5.4, "upper_mark_eV": -3.1}}, "shares_within_0.3_eV_of_the_valence_band_top_percent": {"V 3d": 83, "O 2p": 10, "Ti 3d": 4, "Ba 5d": 2, "the rest": 1}, "shares_within_0.3_eV_of_the_conduction_band_bottom_percent": {"Ti 3d": 65, "Ba 5d": 11, "O 2p": 10, "V 3d": 8, "the rest": 5}, "shares_of_the_highest_filled_state_percent": {"V 3d": 82, "O 2p": 13, "Ti 3d": 2, "Ba 5d": 2, "the rest": 1}, "shares_of_the_lowest_empty_state_percent": {"Ti 3d": 58, "V 3d": 15, "Ba 5d": 11, "O 2p": 8, "the rest": 8}}, "ground_state": {"method": "r²SCAN+U", "program": "our DFT code", "energy_above_hull_meV_per_atom": 26, "magnetic_order": "antiferromagnetic"}, "notes_on_the_results": {"notes": ["The highest energy at which Ba 5p holds most of the states is −12.70 eV, and the next band begins 6.60 eV above that.", "The remaining notes are on the crystal's structure and ground state.", "The lowest calculated mixture of competing phases rests on the fitted energy of V, with which that metal's compounds are usually off by 0.1 eV for each of its atoms, and seldom by over 0.3. Alloys and other metal-rich compounds of V are left out in r²SCAN+U, and one of them might lower the mixture."]}, "run_times": {"this_property": ["Our DFT code, r²SCAN+U single point with density of states, 2 runs (28 atoms, 5×5×5 k-mesh, 11×11×11 k-mesh for the density of states, spin-polarised): 4.0 to 4.8 min each on 16 vCPUs (AMD EPYC).", "Of these, the runs added for the analysis of the shells (methods run: r²SCAN+U) used 76 vCPU-minutes.", "Of these, the runs added for the analysis of the band edges (methods run: r²SCAN+U) used 65 vCPU-minutes.", "A calculation may also rest on runs that weren't added for it."]}}